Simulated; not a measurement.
{"formula": "Tl2HgUI6", "space_group": "P1", "property": "orbital make-up of the electronic states", "method": {"name": "r²SCAN+U (U = 1 eV on uranium), with Löwdin's projections of the states", "program": "dft", "known_error": "We haven't tested it with a U on an f shell, and without a U another choice of orbitals often changes a share by 10 to 60% of itself, and typically moves a centre by 0.1 eV, or by 0.3 for an early metal's d and 0.7 for a metal's p."}, "notes": ["The DFT code projects the states on free atoms' orbitals, made orthogonal by Löwdin's method, and our own script averages over energy, so counts and shares are approximate.", "A shell's centre is the mean energy of the middle 80% of its filled states, over all its element's atoms, and its marks are the means around their 10% and 90% points. Its count includes its share of the bonds, so a formally empty shell has one too.", "Energies are from the valence-band top, and states are counted down to −12 eV, or −17 for Tl 6s, Tl 6p, Hg 5d, U 6d and I 5p. A shell may have gaps between its marks, so its centre is a mean and needn't be a level. Weight in a distant band can pull a mark far out, and the centre too.", "The U lowers the filled states of the shell that it acts on and raises the empty ones, so these figures depend on its size.", "In reality the 5f states of U are much changed by spin–orbit coupling and by correlation, which are left out, so their figures are only a rough guide.", "The shares of the highest filled and the lowest empty state are means over any states that are degenerate with them. Those within 0.3 eV can differ, since a flatter band nearby can outweigh that state.", "The rest of the states lies in shells that aren't named, such as most elements' outer s, or in no orbital, as between the atoms. Most metals' empty p shells aren't projected on, so their neighbours' counts and shares take in part of that weight.", "The d shell of U is wide enough to take in part of the neighbours' states, so its weight in the filled states can be too high.", "These states are calculated without spin–orbit coupling, which would split Hg 5d, I 5p and Tl 6p.", "The remaining notes are on the crystal's structure and ground state.", "The ground state's moments on uranium are the spins alone, without the orbital moments that spin–orbit coupling brings. The real moments on uranium, and their order, may be quite different, or they may vanish.", "In our tests on UO₂, CeO₂ and CeF₃, the gap in r²SCAN+U was about 1 to 3 eV too narrow (against the measured gaps in Chen and Kaltsoyannis, J. Phys. Chem. C 126, 11426, 2022; Lukens et al., Chemical Science, 2023; and Itoh et al., Journal of Luminescence, 2009).", "r²SCAN+U can choose the wrong magnetic order, or give one to a crystal that really has none."], "caution": "The crystal's structure or ground state is in some doubt; see the notes after the results.", "values": {"filled_shells": {"Tl 6s": {"electrons_per_atom": 2.0, "centre_eV": -3.88, "lower_mark_eV": -5.0, "upper_mark_eV": -0.5}, "Tl 6p": {"electrons_per_atom": 0.9, "centre_eV": null, "lower_mark_eV": null, "upper_mark_eV": -0.8}, "Hg 5d": {"electrons_per_atom": 10.0, "centre_eV": -4.52, "lower_mark_eV": -4.8, "upper_mark_eV": -4.3}, "U 6d": {"electrons_per_atom": 2.4, "centre_eV": null, "lower_mark_eV": null, "upper_mark_eV": -1.1}, "U 5f": {"electrons_per_atom": 2.8, "centre_eV": -0.77, "lower_mark_eV": -1.5, "upper_mark_eV": -0.1}, "I 5p": {"electrons_per_atom": 5.2, "centre_eV": -1.29, "lower_mark_eV": -2.5, "upper_mark_eV": -0.4}}, "shares_within_0.3_eV_of_the_valence_band_top_percent": {"I 5p": 58, "U 5f": 20, "Tl 6s": 4, "Tl 6p": 1, "U 6d": 1, "the rest": 15}, "shares_within_0.3_eV_of_the_conduction_band_bottom_percent": {"U 5f": 91, "I 5p": 8, "Tl 6p": 1, "the rest": 1}, "shares_of_the_highest_filled_state_percent": {"I 5p": 54, "U 5f": 19, "Tl 6s": 3, "the rest": 23}, "shares_of_the_lowest_empty_state_percent": {"U 5f": 94, "I 5p": 5, "Tl 6p": 1}, "other_spins_edge_below_the_valence_band_top_eV": 0.09, "other_spins_edge_above_the_conduction_band_bottom_eV": 1.11, "top_and_bottom_have_opposite_spins": false}, "structure": {"cell": {"a": 8.037, "b": 8.235, "c": 8.804, "alpha": 70.86, "beta": 79.11, "gamma": 65.58}, "sites": [["Tl", "1a", 0, 0, 0], ["Tl", "1a", 0.3318, 0.577, 0.4301], ["Hg", "1a", 0.9293, 0.9186, 0.4333], ["U", "1a", 0.3499, 0.372, 0.9543], ["I", "1a", 0.0544, 0.5279, 0.1941], ["I", "1a", 0.0648, 0.4012, 0.7562], ["I", "1a", 0.3184, 0.762, 0.7474], ["I", "1a", 0.3865, 0.9781, 0.148], ["I", "1a", 0.631, 0.359, 0.1443], ["I", "1a", 0.6468, 0.2109, 0.7161]], "relaxed_in": "r²SCAN+U (U = 1 eV on uranium)", "starting_structure": "a calculated one from the Alexandria database"}, "ground_state": {"method": "r²SCAN+U", "program": "dft", "energy_above_hull_meV_per_atom": 75, "magnetic_order": "ferromagnetic", "kind_of_order_is_decided_in_this_method": false}, "notes_on_the_results": {"notes": ["Part of Tl 6p lies far down, among the s bands, which pull its lower mark down to −11.5 eV, and can pull its centre too, which comes out at −2.94 eV, so neither is given as a value.", "Part of U 6d lies far down, among the s bands, which pull its lower mark down to −11.5 eV, and can pull its centre too, which comes out at −3.00 eV, so neither is given as a value.", "The remaining notes are on the crystal's structure and ground state.", "The crystal's relaxation moved far from the starting structure.", "The crystal's relaxation began in space group R3 with 10 atoms in the primitive cell, and didn't keep that symmetry.", "The magnetic order is undecided, since the lowest states are too close to rank with confidence. The spins lie 8.0 Å or more apart and hardly couple, so they would be paramagnetic at all but the lowest temperatures.", "The electrons with a U may settle in several states, and this is the lowest that a search found in this cell. An order of f orbitals can distort a crystal far more here than it really does."]}, "run_times": {"this_property": ["r²SCAN+U single point with density of states (10 atoms, 48 k-points, 448-point k-mesh for the density of states, spin-polarised): 7.0 min on 16 vCPUs (Intel Xeon)."]}}